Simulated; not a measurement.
{"material": "amorphous Al₀.₆Be₀.₄O₁.₃ on GaN", "family": "amorphous insulators on GaN and silicon carbide", "design": {"channel": "GaN", "host": "Al", "guest": "Be", "share": 0.4, "nitrogen": 0}, "what": "one cell of amorphous Al₀.₆Be₀.₄O₁.₃", "formula": "Al34Be23O74", "method": "Quenched from the melt with the learned potential PET-MAD, which also gave the vibrations, and relaxed with its cell in r²SCAN (our DFT code). The gap with vibrations is from one snapshot, so its difference from the gap at rest is noisy. A gap is at Γ. It passes over one filled level for every 20 anions, and up to as many empty ones that are spread over fewer than ten atoms. The optical permittivity is from r²SCAN in VASP.", "check_against_measurements": {"summary": "Barriers for holes were compared with 18 photoemission values from three groups, mostly of simple oxides on GaN. A change of insulator within one group's values was 0.63 eV off, against 1.03 eV for predicting no change, but among the metal oxides alone it was hardly better than predicting no change. Barriers for electrons failed the same check (1.6 eV off, no better than no change), and oxynitrides, the interface's own dipole and the other properties are unchecked.", "properties": {"barrier for holes": {"bar": "missed, with an error in a change of 0.63 eV, where 0.5 was allowed and predicting no change gives 1.03", "least_change_taken_as_resolved": "0.65 eV"}}, "failed": {"barrier for electrons": "an error in a change of 1.63 eV, against a bar of 0.50 and 1.60 for predicting no change"}}, "known_limit": "Against 12 measured cases on GaN and SiC, ten of this method's conduction edges were within about 0.8 eV, as often high as low. MgO's was about 3 eV too low, and that of an oxide of Al and Ti 1.5 eV too high. So a change in the barrier for electrons between insulators was no better than predicting none.", "caveats": ["By our own rule, a cell is partly crystallised if its cations' strongest Bragg peak is over half a perfect crystal's. Glassy ones have 0.15 to 0.4 of it, and some lie between.", "The hybrid's gaps of these glasses can miss those of real films by about 2 eV either way. Silica's is 9.9 eV against a measured 8.9 (Afanas'ev and Stesmans, 2000), and MgO's barriers on GaN are 2.3 eV for holes and 0.1 for electrons, against a measured 1.2 and 2.8 (Supardan and colleagues, 2019)."], "quench_ps": 14.1, "partly_crystallised": false, "density_g_cm3": 2.521, "optical_permittivity_zz": 2.49, "gap_ev": {"r2scan": 4.712, "hse06": 5.811, "dielectric_dependent_pbe0": 8.071, "dielectric_dependent_pbe0_with_vibrations": 7.874}, "cations": {"Al": {"anions_around": 4.147, "median_bond_angstrom": 1.776}, "Be": {"anions_around": 3.522, "median_bond_angstrom": 1.609}}, "largest_force_left_ev_angstrom": 0.023, "structure_from_learned_potential": {"lattice_angstrom": [[11.518, 0.0, 0.0], [0.0, 11.518, 0.0], [0.0, 0.0, 11.518]], "sites_fractional": [["O", 0.3923, 0.686, 0.9058], ["O", 0.565, 0.5891, 0.7963], ["Al", 0.4159, 0.3027, 0.7445], ["O", 0.0512, 0.1582, 0.0888], ["O", 0.6891, 0.9295, 0.8006], ["Al", 0.3213, 0.1013, 0.3055], ["O", 0.7485, 0.3259, 0.4654], ["Be", 0.4159, 0.519, 0.1361], ["O", 0.8737, 0.5441, 0.5663], ["Al", 0.6105, 0.2692, 0.4141], ["O", 0.5533, 0.7811, 0.2661], ["Al", 0.1788, 0.6907, 0.6562], ["O", 0.2929, 0.2963, 0.8307], ["Al", 0.6671, 0.0386, 0.4017], ["O", 0.9099, 0.0028, 0.7043], ["Al", 0.5998, 0.9151, 0.1771], ["O", 0.639, 0.5325, 0.5683], ["Be", 0.3299, 0.5914, 0.9677], ["Al", 0.0513, 0.2464, 0.2215], ["O", 0.1732, 0.7178, 0.5014], ["Al", 0.5606, 0.1821, 0.1707], ["Al", 0.3002, 0.3776, 0.958], ["Al", 0.9542, 0.1688, 0.9666], ["Al", 0.0309, 0.517, 0.2678], ["O", 0.5301, 0.0398, 0.1187], ["O", 0.2789, 0.0514, 0.157], ["Al", 0.306, 0.3088, 0.2158], ["O", 0.0883, 0.6908, 0.915], ["O", 0.9601, 0.3878, 0.7202], ["Be", 0.1523, 0.8193, 0.9298], ["Al", 0.1005, 0.55, 0.8612], ["O", 0.3731, 0.5867, 0.4705], ["O", 0.3307, 0.6893, 0.6767], ["O", 0.909, 0.8087, 0.0429], ["O", 0.6687, 0.8601, 0.0526], ["O", 0.2573, 0.2867, 0.071], ["O", 0.8385, 0.4555, 0.1168], ["O", 0.6634, 0.4616, 0.9542], ["Al", 0.7642, 0.4379, 0.5745], ["Al", 0.9233, 0.0486, 0.5559], ["Be", 0.4027, 0.7009, 0.5568], ["Be", 0.5512, 0.3775, 0.968], ["O", 0.3248, 0.6141, 0.0994], ["Be", 0.4829, 0.4616, 0.2966], ["Be", 0.3963, 0.9813, 0.1407], ["Be", 0.2342, 0.9883, 0.8512], ["Al", 0.0509, 0.9396, 0.7373], ["O", 0.2999, 0.7452, 0.2881], ["O", 0.7042, 0.3817, 0.7037], ["O", 0.7176, 0.1609, 0.7744], ["O", 0.4021, 0.8166, 0.4854], ["O", 0.5709, 0.1411, 0.4881], ["O", 0.1568, 0.8058, 0.0825], ["Be", 0.5586, 0.9376, 0.7498], ["Al", 0.5817, 0.4741, 0.7012], ["Be", 0.3844, 0.8206, 0.9358], ["O", 0.0495, 0.9085, 0.8913], ["O", 0.946, 0.2014, 0.553], ["O", 0.6095, 0.9075, 0.4682], ["O", 0.4321, 0.4373, 0.0118], ["Be", 0.6672, 0.8262, 0.3765], ["O", 0.8748, 0.0365, 0.94], ["Be", 0.6068, 0.6582, 0.2267], ["O", 0.3228, 0.1146, 0.4606], ["Be", 0.9757, 0.4634, 0.0733], ["Al", 0.4446, 0.0888, 0.5566], ["Be", 0.515, 0.8629, 0.5545], ["O", 0.5401, 0.3182, 0.8321], ["Be", 0.6313, 0.6619, 0.5415], ["Be", 0.165, 0.4263, 0.4569], ["O", 0.0777, 0.8054, 0.6712], ["O", 0.1727, 0.0296, 0.7387], ["Al", 0.7722, 0.7458, 0.0643], ["O", 0.1697, 0.2338, 0.6447], ["O", 0.3897, 0.1988, 0.6426], ["O", 0.9329, 0.2265, 0.3044], ["O", 0.2693, 0.8668, 0.8817], ["O", 0.4238, 0.2127, 0.243], ["O", 0.5037, 0.8427, 0.838], ["O", 0.0497, 0.3935, 0.1781], ["O", 0.0089, 0.5985, 0.1379], ["Be", 0.8185, 0.5507, 0.2072], ["O", 0.5372, 0.73, 0.6168], ["Al", 0.857, 0.2193, 0.4277], ["Al", 0.2497, 0.6434, 0.3927], ["Al", 0.457, 0.6998, 0.7672], ["Al", 0.0539, 0.8209, 0.5137], ["O", 0.803, 0.0753, 0.4624], ["O", 0.2775, 0.3564, 0.4844], ["O", 0.7088, 0.7032, 0.4371], ["O", 0.1958, 0.2219, 0.2807], ["O", 0.0409, 0.969, 0.5156], ["Al", 0.182, 0.1805, 0.7919], ["Al", 0.0369, 0.2986, 0.6213], ["O", 0.7032, 0.9366, 0.2856], ["Al", 0.4025, 0.4389, 0.5051], ["O", 0.8576, 0.286, 0.9548], ["O", 0.0983, 0.5695, 0.7063], ["Al", 0.7953, 0.0417, 0.8029], ["O", 0.3971, 0.8554, 0.0772], ["O", 0.2382, 0.5075, 0.9126], ["O", 0.5361, 0.5495, 0.2144], ["Al", 0.4202, 0.8297, 0.3392], ["Be", 0.9417, 0.92, 0.965], ["O", 0.6177, 0.2869, 0.0717], ["O", 0.1553, 0.5271, 0.3574], ["Al", 0.0362, 0.7187, 0.056], ["O", 0.7374, 0.6589, 0.1818], ["O", 0.9459, 0.7551, 0.4402], ["Be", 0.6654, 0.2756, 0.7776], ["O", 0.0046, 0.4575, 0.9363], ["O", 0.7143, 0.6951, 0.9278], ["O", 0.0436, 0.2246, 0.8536], ["Be", 0.6511, 0.579, 0.8996], ["O", 0.0572, 0.4179, 0.5284], ["Al", 0.6414, 0.8304, 0.9053], ["Be", 0.9621, 0.3512, 0.8553], ["O", 0.6534, 0.1784, 0.2956], ["Be", 0.2747, 0.2249, 0.5517], ["O", 0.2389, 0.1001, 0.9215], ["Al", 0.2047, 0.1393, 0.0604], ["O", 0.4142, 0.9702, 0.2896], ["O", 0.5155, 0.3898, 0.4079], ["Al", 0.8547, 0.6412, 0.4437], ["Al", 0.7514, 0.3645, 0.0331], ["O", 0.3623, 0.4428, 0.2431], ["O", 0.8881, 0.546, 0.3242], ["O", 0.4444, 0.4255, 0.6523], ["Be", 0.9958, 0.4969, 0.6321], ["O", 0.489, 0.9697, 0.644], ["Al", 0.291, 0.7565, 0.134]]}, "structure_after_r2scan": {"lattice_angstrom": [[11.383, 0.118, 0.023], [0.118, 11.633, 0.032], [0.023, 0.032, 11.487]], "sites_fractional": [["O", 0.3935, 0.6866, 0.9081], ["O", 0.5672, 0.5887, 0.7959], ["Al", 0.4153, 0.3048, 0.7443], ["O", 0.0535, 0.1602, 0.0874], ["O", 0.6906, 0.9289, 0.8019], ["Al", 0.3209, 0.1035, 0.3059], ["O", 0.7469, 0.3243, 0.463], ["Be", 0.4145, 0.5193, 0.1358], ["O", 0.8699, 0.5421, 0.5668], ["Al", 0.6097, 0.2657, 0.4119], ["O", 0.5519, 0.7816, 0.2672], ["Al", 0.1766, 0.6896, 0.6572], ["O", 0.2907, 0.2987, 0.8302], ["Al", 0.6691, 0.036, 0.4009], ["O", 0.9105, 0.0046, 0.7032], ["Al", 0.5994, 0.9145, 0.178], ["O", 0.6341, 0.531, 0.5677], ["Be", 0.329, 0.5928, 0.9679], ["Al", 0.0523, 0.2475, 0.2199], ["O", 0.1721, 0.7162, 0.5022], ["Al", 0.562, 0.1801, 0.1694], ["Al", 0.2997, 0.3796, 0.9571], ["Al", 0.9538, 0.1683, 0.9665], ["Al", 0.0329, 0.5166, 0.267], ["O", 0.5303, 0.0397, 0.1184], ["O", 0.2782, 0.0545, 0.1569], ["Al", 0.3059, 0.3091, 0.2148], ["O", 0.0881, 0.6914, 0.9148], ["O", 0.9615, 0.3865, 0.7199], ["Be", 0.1519, 0.8201, 0.9313], ["Al", 0.0984, 0.5515, 0.861], ["O", 0.3758, 0.5886, 0.4704], ["O", 0.33, 0.688, 0.6781], ["O", 0.9074, 0.8091, 0.044], ["O", 0.6675, 0.8577, 0.0532], ["O", 0.2593, 0.2864, 0.069], ["O", 0.8383, 0.4532, 0.1198], ["O", 0.6639, 0.4615, 0.955], ["Al", 0.7612, 0.4361, 0.5707], ["Al", 0.9265, 0.0496, 0.5541], ["Be", 0.4016, 0.7025, 0.5578], ["Be", 0.5512, 0.3794, 0.9683], ["O", 0.3221, 0.6154, 0.1004], ["Be", 0.4828, 0.4599, 0.2951], ["Be", 0.395, 0.9817, 0.141], ["Be", 0.2377, 0.9887, 0.8501], ["Al", 0.0515, 0.9394, 0.74], ["O", 0.2978, 0.7474, 0.2894], ["O", 0.7051, 0.3792, 0.7013], ["O", 0.7132, 0.1593, 0.7739], ["O", 0.4, 0.8181, 0.4873], ["O", 0.5725, 0.1392, 0.4873], ["O", 0.1551, 0.8049, 0.0825], ["Be", 0.559, 0.9362, 0.7506], ["Al", 0.5807, 0.4723, 0.7038], ["Be", 0.3852, 0.8201, 0.9369], ["O", 0.0472, 0.9084, 0.893], ["O", 0.9478, 0.2007, 0.5493], ["O", 0.61, 0.9073, 0.4695], ["O", 0.4313, 0.4396, 0.0118], ["Be", 0.6667, 0.825, 0.3775], ["O", 0.8731, 0.0387, 0.9419], ["Be", 0.6048, 0.6582, 0.2293], ["O", 0.324, 0.1173, 0.4617], ["Be", 0.9761, 0.4625, 0.0731], ["Al", 0.4462, 0.0894, 0.5578], ["Be", 0.5139, 0.8631, 0.5555], ["O", 0.5402, 0.3225, 0.8321], ["Be", 0.6289, 0.6599, 0.5419], ["Be", 0.1664, 0.4279, 0.4559], ["O", 0.0767, 0.8071, 0.672], ["O", 0.171, 0.0303, 0.74], ["Al", 0.7722, 0.7431, 0.0659], ["O", 0.1713, 0.233, 0.643], ["O", 0.3939, 0.2011, 0.6433], ["O", 0.9305, 0.2274, 0.2993], ["O", 0.269, 0.8672, 0.882], ["O", 0.4244, 0.2118, 0.2431], ["O", 0.5047, 0.8413, 0.838], ["O", 0.0533, 0.3941, 0.1784], ["O", 0.0077, 0.5974, 0.1363], ["Be", 0.8174, 0.5488, 0.2088], ["O", 0.5374, 0.7315, 0.6184], ["Al", 0.8564, 0.2176, 0.4242], ["Al", 0.2502, 0.6439, 0.3927], ["Al", 0.4577, 0.7, 0.7681], ["Al", 0.052, 0.8205, 0.5139], ["O", 0.8056, 0.075, 0.4599], ["O", 0.2805, 0.3592, 0.4853], ["O", 0.7057, 0.7007, 0.4365], ["O", 0.1964, 0.2245, 0.2826], ["O", 0.0421, 0.967, 0.5087], ["Al", 0.1843, 0.1806, 0.7903], ["Al", 0.0365, 0.2979, 0.6182], ["O", 0.7042, 0.9332, 0.286], ["Al", 0.405, 0.4415, 0.5056], ["O", 0.8579, 0.2872, 0.9543], ["O", 0.0941, 0.5705, 0.7057], ["Al", 0.794, 0.0418, 0.8035], ["O", 0.3969, 0.8558, 0.0782], ["O", 0.2387, 0.5101, 0.9114], ["O", 0.5347, 0.5505, 0.216], ["Al", 0.4172, 0.8311, 0.3407], ["Be", 0.9393, 0.921, 0.9688], ["O", 0.6182, 0.2867, 0.072], ["O", 0.1568, 0.5293, 0.3574], ["Al", 0.036, 0.7181, 0.0566], ["O", 0.7366, 0.6573, 0.1834], ["O", 0.9424, 0.7539, 0.4449], ["Be", 0.6662, 0.2761, 0.7773], ["O", 0.0045, 0.4573, 0.9359], ["O", 0.7159, 0.6928, 0.9292], ["O", 0.0451, 0.2234, 0.8546], ["Be", 0.653, 0.5786, 0.9], ["O", 0.0566, 0.4172, 0.5264], ["Al", 0.6439, 0.8286, 0.9054], ["Be", 0.9641, 0.3508, 0.8553], ["O", 0.6556, 0.1752, 0.2941], ["Be", 0.2777, 0.228, 0.5505], ["O", 0.2486, 0.1003, 0.918], ["Al", 0.2083, 0.1413, 0.0558], ["O", 0.4133, 0.9703, 0.2902], ["O", 0.5158, 0.3882, 0.4064], ["Al", 0.8539, 0.6401, 0.4445], ["Al", 0.7517, 0.3646, 0.0356], ["O", 0.362, 0.441, 0.2406], ["O", 0.8892, 0.5458, 0.3252], ["O", 0.4426, 0.4269, 0.6537], ["Be", 0.9941, 0.4956, 0.6319], ["O", 0.4879, 0.9696, 0.6452], ["Al", 0.2914, 0.7576, 0.1351]]}, "run_times": ["r²SCAN and HSE06 on the channel's crystal in our DFT code (4 atoms): 11 s on 16 vCPUs (Intel Xeon).", "melt, quench and vibrations of the glass with PET-MAD, 6 runs (131 atoms): 3,506 to 3,653 s each on 4 vCPUs (AMD EPYC).", "r²SCAN relaxation of the glass in our DFT code, 6 runs (131 atoms): 141 to 347 s each on 16 vCPUs (AMD EPYC, Intel Xeon).", "levels of the glass in our DFT code, once with HSE06 and twice with dielectric-dependent PBE0, 6 runs (131 atoms): 194 to 247 s each on 16 vCPUs (AMD EPYC, Intel Xeon).", "melt and quench of the insulator on the channel with PET-MAD, 10 runs (315 atoms): 1,652 to 4,198 s each on 16 vCPUs (AMD EPYC).", "r²SCAN relaxation of the stack in our DFT code, 10 runs (405 atoms): 335 to 1,091 s each on 16 vCPUs (AMD EPYC, Intel Xeon)."]}